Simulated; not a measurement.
{"material": "amorphous NbTaO₅ on GaN", "family": "amorphous insulators on GaN and silicon carbide", "design": {"channel": "GaN", "host": "Nb", "guest": "Ta", "share": 0.5, "nitrogen": 0}, "what": "one cell of amorphous NbTaO₅", "formula": "Nb14Ta14O70", "method": "Quenched from the melt with the learned potential PET-MAD, which also gave the vibrations, and relaxed with its cell in r²SCAN (our DFT code). The gap with vibrations is from one snapshot, so its difference from the gap at rest is noisy. A gap is at Γ. It passes over one filled level for every 20 anions, and up to as many empty ones that are spread over fewer than ten atoms. Our DFT code is version 0.2.0, and VASP is version 6.6.1, in our patched build r10. PET-MAD gives forces in two ways, as the gradient of its energy and by a quicker direct prediction, which needn't agree with it. This cell was quenched with the gradient, and the glasses in the method's own check against measurements with the direct forces. The optical permittivity is from r²SCAN in VASP.", "check_against_measurements": {"summary": "Barriers for holes were compared with 18 photoemission values from three groups, mostly of simple oxides on GaN. A change of insulator within one group's values was 0.63 eV off, against 1.03 eV for predicting no change, but among the metal oxides alone it was hardly better than predicting no change. Barriers for electrons failed the same check (1.6 eV off, no better than no change), and oxynitrides, the interface's own dipole and the other properties are unchecked.", "properties": {"barrier for holes": {"bar": "missed, with an error in a change of 0.63 eV, where 0.5 was allowed and predicting no change gives 1.03", "least_change_taken_as_resolved": "0.65 eV"}}, "failed": {"barrier for electrons": "an error in a change of 1.63 eV, against a bar of 0.50 and 1.60 for predicting no change"}}, "known_limit": "Against 12 measured cases on GaN and SiC, ten of this method's conduction edges were within about 0.8 eV, as often high as low. MgO's was about 3 eV too low, and that of an oxide of Al and Ti 1.5 eV too high. So a change in the barrier for electrons between insulators was no better than predicting none.", "caveats": ["By our own rule, a cell is partly crystallised if its cations' strongest Bragg peak is over half a perfect crystal's. Glassy ones have 0.15 to 0.4 of it, and some lie between.", "The hybrid's gaps of these glasses can miss those of real films by about 2 eV either way. Silica's is 9.9 eV against a measured 8.9 (Afanas'ev and Stesmans, 2000), and MgO's barriers on GaN are 2.3 eV for holes and 0.1 for electrons, against a measured 1.2 and 2.8 (Supardan and colleagues, 2019)."], "quench_ps": 13.8, "partly_crystallised": false, "density_g_cm3": 4.993, "optical_permittivity_zz": 3.752, "gap_ev": {"r2scan": 3.635, "hse06": 4.663, "dielectric_dependent_pbe0": 5.575, "dielectric_dependent_pbe0_with_vibrations": 5.137}, "cations": {"Nb": {"anions_around": 5.571, "median_bond_angstrom": 1.953}, "Ta": {"anions_around": 5.286, "median_bond_angstrom": 1.937}}, "largest_force_left_ev_angstrom": 0.049, "structure_from_learned_potential": {"lattice_angstrom": [[11.826, 0.0, 0.0], [0.0, 11.826, 0.0], [0.0, 0.0, 11.826]], "sites_fractional": [["Nb", 0.3262, 0.3546, 0.9384], ["O", 0.5683, 0.1835, 0.1971], ["O", 0.2655, 0.4976, 0.881], ["O", 0.1113, 0.5126, 0.0545], ["Nb", 0.0016, 0.8079, 0.9764], ["Ta", 0.3322, 0.5178, 0.2234], ["O", 0.9219, 0.4128, 0.1649], ["Ta", 0.9218, 0.7021, 0.271], ["O", 0.582, 0.572, 0.0936], ["O", 0.0775, 0.0505, 0.6509], ["O", 0.8334, 0.4151, 0.4841], ["Ta", 0.4046, 0.1191, 0.7707], ["O", 0.9534, 0.311, 0.9476], ["O", 0.1818, 0.3108, 0.9792], ["O", 0.9486, 0.5506, 0.3525], ["Ta", 0.7213, 0.1305, 0.1642], ["Ta", 0.6697, 0.8707, 0.3324], ["O", 0.7878, 0.6273, 0.2127], ["Nb", 0.1649, 0.3286, 0.3578], ["O", 0.4372, 0.0121, 0.8867], ["O", 0.4264, 0.1663, 0.3779], ["O", 0.7715, 0.7421, 0.7534], ["O", 0.7676, 0.4634, 0.9188], ["O", 0.1509, 0.7184, 0.9483], ["O", 0.7236, 0.0166, 0.2762], ["Nb", 0.2072, 0.8476, 0.4521], ["O", 0.94, 0.0938, 0.3943], ["O", 0.3595, 0.2663, 0.8094], ["Ta", 0.6986, 0.8583, 0.0217], ["Nb", 0.0476, 0.3713, 0.0672], ["Nb", 0.526, 0.5723, 0.9428], ["O", 0.6544, 0.829, 0.1672], ["O", 0.2962, 0.8502, 0.8141], ["O", 0.1847, 0.5155, 0.2951], ["Nb", 0.8736, 0.5416, 0.5696], ["Nb", 0.1675, 0.9376, 0.7456], ["O", 0.8455, 0.1086, 0.598], ["Ta", 0.7987, 0.3091, 0.9113], ["O", 0.7978, 0.2507, 0.2762], ["O", 0.9372, 0.6711, 0.9037], ["Nb", 0.6353, 0.5866, 0.2462], ["O", 0.6803, 0.8665, 0.4981], ["O", 0.8401, 0.5238, 0.7184], ["O", 0.5309, 0.9479, 0.3617], ["O", 0.0255, 0.586, 0.5694], ["O", 0.3199, 0.343, 0.2674], ["Ta", 0.4036, 0.8609, 0.9285], ["O", 0.3361, 0.8895, 0.064], ["O", 0.6066, 0.097, 0.5393], ["O", 0.1055, 0.9116, 0.0582], ["O", 0.7301, 0.2471, 0.0339], ["O", 0.8341, 0.8198, 0.3271], ["Ta", 0.9729, 0.0255, 0.5396], ["O", 0.6187, 0.7107, 0.342], ["Ta", 0.8515, 0.3942, 0.315], ["Nb", 0.9873, 0.1567, 0.2597], ["O", 0.2471, 0.0653, 0.7917], ["O", 0.3978, 0.0802, 0.6179], ["O", 0.3997, 0.68, 0.9429], ["O", 0.8605, 0.8797, 0.9849], ["O", 0.5668, 0.8397, 0.9338], ["O", 0.4853, 0.4307, 0.9073], ["O", 0.056, 0.7288, 0.367], ["O", 0.2366, 0.6803, 0.4683], ["O", 0.7352, 0.7011, 0.9861], ["Ta", 0.7741, 0.8211, 0.6166], ["O", 0.5644, 0.1463, 0.7564], ["Nb", 0.2136, 0.9534, 0.1645], ["Nb", 0.4099, 0.2078, 0.2058], ["O", 0.3985, 0.2612, 0.0576], ["Nb", 0.6977, 0.1059, 0.6715], ["O", 0.7676, 0.2271, 0.7802], ["Ta", 0.1153, 0.5864, 0.4317], ["O", 0.7138, 0.9549, 0.7065], ["O", 0.1889, 0.1968, 0.4148], ["O", 0.3349, 0.9377, 0.4622], ["Ta", 0.7921, 0.6197, 0.8604], ["O", 0.6194, 0.6039, 0.8263], ["O", 0.1555, 0.4279, 0.4813], ["O", 0.9947, 0.3099, 0.3558], ["O", 0.0488, 0.8887, 0.8369], ["O", 0.4692, 0.5438, 0.2906], ["O", 0.1037, 0.0553, 0.2309], ["O", 0.2269, 0.8549, 0.2792], ["O", 0.6966, 0.4532, 0.3056], ["O", 0.1851, 0.8483, 0.616], ["O", 0.0847, 0.9433, 0.4458], ["Nb", 0.2402, 0.607, 0.997], ["O", 0.3251, 0.0807, 0.1833], ["O", 0.2866, 0.6533, 0.1492], ["Ta", 0.4619, 0.049, 0.4681], ["O", 0.1021, 0.2766, 0.1869], ["O", 0.6922, 0.0213, 0.0498], ["O", 0.8929, 0.116, 0.1434], ["O", 0.9145, 0.8824, 0.5873], ["O", 0.7941, 0.6745, 0.5381], ["O", 0.9819, 0.7381, 0.1312], ["O", 0.3489, 0.4691, 0.074]]}, "structure_after_r2scan": {"lattice_angstrom": [[11.701, -0.15, -0.124], [-0.15, 11.867, -0.319], [-0.124, -0.319, 11.877]], "sites_fractional": [["Nb", 0.3398, 0.3598, 0.9459], ["O", 0.572, 0.1837, 0.201], ["O", 0.2636, 0.4907, 0.8903], ["O", 0.1085, 0.509, 0.0569], ["Nb", 0.0014, 0.8025, 0.9728], ["Ta", 0.3323, 0.527, 0.234], ["O", 0.9237, 0.407, 0.1595], ["Ta", 0.9253, 0.71, 0.2698], ["O", 0.5682, 0.5932, 0.1032], ["O", 0.0752, 0.0505, 0.6569], ["O", 0.8302, 0.4202, 0.4721], ["Ta", 0.4063, 0.1108, 0.7734], ["O", 0.957, 0.3006, 0.948], ["O", 0.191, 0.3078, 0.9821], ["O", 0.952, 0.5568, 0.353], ["Ta", 0.7225, 0.1292, 0.161], ["Ta", 0.676, 0.8777, 0.3328], ["O", 0.7908, 0.6285, 0.2159], ["Nb", 0.1724, 0.3318, 0.3589], ["O", 0.4414, 0.9963, 0.8774], ["O", 0.4276, 0.1669, 0.3793], ["O", 0.7774, 0.738, 0.7494], ["O", 0.7683, 0.4569, 0.9086], ["O", 0.1462, 0.7105, 0.9589], ["O", 0.7246, 0.0207, 0.2724], ["Nb", 0.2015, 0.847, 0.4406], ["O", 0.9421, 0.1023, 0.4013], ["O", 0.3723, 0.2596, 0.8215], ["Ta", 0.6953, 0.8526, 0.0199], ["Nb", 0.0583, 0.3619, 0.0667], ["Nb", 0.5407, 0.6065, 0.9402], ["O", 0.6644, 0.8277, 0.1653], ["O", 0.2782, 0.8384, 0.8152], ["O", 0.1796, 0.5134, 0.2926], ["Nb", 0.8738, 0.5465, 0.56], ["Nb", 0.1593, 0.9287, 0.7436], ["O", 0.8438, 0.1007, 0.6002], ["Ta", 0.7999, 0.305, 0.9165], ["O", 0.8023, 0.249, 0.2757], ["O", 0.9285, 0.662, 0.906], ["Nb", 0.6324, 0.5899, 0.2463], ["O", 0.6952, 0.8757, 0.4954], ["O", 0.837, 0.5199, 0.7054], ["O", 0.5342, 0.9487, 0.3633], ["O", 0.0288, 0.5925, 0.5693], ["O", 0.3275, 0.3481, 0.2779], ["Ta", 0.3921, 0.8551, 0.927], ["O", 0.3309, 0.8952, 0.0615], ["O", 0.605, 0.0952, 0.5453], ["O", 0.1011, 0.9186, 0.0491], ["O", 0.729, 0.2418, 0.0348], ["O", 0.8434, 0.8303, 0.3276], ["Ta", 0.9732, 0.024, 0.5406], ["O", 0.6215, 0.7203, 0.3395], ["Ta", 0.8515, 0.4007, 0.3027], ["Nb", 0.9835, 0.1629, 0.2688], ["O", 0.2481, 0.0542, 0.7958], ["O", 0.396, 0.0835, 0.6183], ["O", 0.3894, 0.6784, 0.9429], ["O", 0.8538, 0.8665, 0.986], ["O", 0.5555, 0.8144, 0.9351], ["O", 0.4839, 0.4607, 0.9277], ["O", 0.0627, 0.734, 0.3715], ["O", 0.2437, 0.6846, 0.4597], ["O", 0.7123, 0.6822, 0.9754], ["Ta", 0.7773, 0.8219, 0.6182], ["O", 0.5683, 0.135, 0.766], ["Nb", 0.2076, 0.9635, 0.1636], ["Nb", 0.4148, 0.2152, 0.2105], ["O", 0.4102, 0.2712, 0.0665], ["Nb", 0.6985, 0.099, 0.6765], ["O", 0.7721, 0.2218, 0.7826], ["Ta", 0.1163, 0.587, 0.4325], ["O", 0.714, 0.9495, 0.7125], ["O", 0.1821, 0.199, 0.4104], ["O", 0.3333, 0.9385, 0.4559], ["Ta", 0.7863, 0.6094, 0.8436], ["O", 0.6145, 0.5935, 0.805], ["O", 0.1676, 0.4384, 0.4825], ["O", 0.9976, 0.3206, 0.3531], ["O", 0.0395, 0.8716, 0.8313], ["O", 0.4743, 0.5454, 0.3037], ["O", 0.0981, 0.0577, 0.2331], ["O", 0.2201, 0.8628, 0.2708], ["O", 0.6961, 0.4504, 0.2868], ["O", 0.1807, 0.8507, 0.6072], ["O", 0.0824, 0.9468, 0.4426], ["Nb", 0.2397, 0.6037, 0.0065], ["O", 0.3216, 0.0914, 0.1778], ["O", 0.2928, 0.6587, 0.1598], ["Ta", 0.4597, 0.0512, 0.466], ["O", 0.1076, 0.2757, 0.1898], ["O", 0.683, 0.0131, 0.0453], ["O", 0.893, 0.1141, 0.1436], ["O", 0.9208, 0.8792, 0.5911], ["O", 0.7906, 0.6744, 0.5319], ["O", 0.9837, 0.7448, 0.1333], ["O", 0.3345, 0.4656, 0.0894]]}, "run_times": ["r²SCAN and HSE06 on the channel's crystal in our DFT code (4 atoms): 11 s on 16 vCPUs (Intel Xeon).", "melt and quench of the insulator on the channel with PET-MAD, 10 runs (282 atoms): 754 to 1,486 s each on 16 vCPUs (AMD EPYC, Intel Xeon).", "r²SCAN relaxation of the stack in our DFT code, 10 runs (372 atoms): 344 to 910 s each on 16 vCPUs (AMD EPYC, Intel Xeon).", "melt, quench and vibrations of the glass with PET-MAD, on its energy's gradient, 6 runs (98 atoms): 2,170 to 2,388 s each on 4 vCPUs (Intel Xeon).", "r²SCAN relaxation of the glass in our DFT code, 6 runs (98 atoms): 150 to 991 s each on 16 vCPUs (AMD EPYC, Intel Xeon).", "levels of the glass in our DFT code, once with HSE06 and twice with dielectric-dependent PBE0, 6 runs (98 atoms): 234 to 386 s each on 16 vCPUs (AMD EPYC)."]}